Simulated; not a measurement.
{"series": "HfO2 with 2 X on cation sites and 4 Ta on cation sites, in a cell of 32 formula units, stress-free", "what_changes": "the element X", "about": "These values are gathered from the members' own records, and the series may have further members that aren't given here. A pair of members is compared in the methods that have both. The methods disagree on it if two put it in opposite orders, each by more than any stated margin, and it's otherwise too close to tell if one is within that margin. Signs are counted likewise. A percentage is null where the mean size is within the margin. Agreement between methods doesn't show that they're right.", "quantities": [{"quantity": "the monoclinic (P2₁/c) phase's energy over the polar phase's, in meV per formula unit", "methods_and_checks": ["DFT, from structures that the learned potential PET-MAD proposed. Each semilocal functional has its own relaxations, and any other method is a single point on those of r²SCAN+rVV10. The nearest checks against measurements follow, for r²SCAN+rVV10. The tetragonal phase's energy over the monoclinic's at 0 K, against the heats of that change in hot HfO2 and ZrO2: 28% too high on 2 values (mark 30%); the change is 98% off. This missed our marks. Whether the dopants with which one lab found a high remanent polarisation (Y, La, Sr, Ba, Nd, Sm and Er) favour polar over monoclinic HfO2, at 6.25%, more than those with a low one (Al, Ga, In, Mg, Co and Ni): 42 of 42 pairs go the right way. This met our marks. The order within either group wasn't tested. Which way HfO2's phases move with more Y, Sr, Ba, Mg or Ce, against experiment: 5 of 6 go the right way. This met our marks. The wrong one is Mg's."], "members": [{"member": "Mg", "r²SCAN+rVV10": -57.2, "r²SCAN": -73.1, "PBEsol": -72.0, "LDA": -61.7, "HSE06": -81.1}, {"member": "Ca", "r²SCAN+rVV10": -58.1, "r²SCAN": -73.9, "PBEsol": -73.3, "LDA": -63.0, "HSE06": -82.4}, {"member": "Sr", "r²SCAN+rVV10": -54.8, "r²SCAN": -69.3, "PBEsol": -69.1, "LDA": -58.6, "HSE06": -77.0}, {"member": "Ba", "r²SCAN+rVV10": -45.2, "r²SCAN": -70.1, "PBEsol": -65.0, "LDA": -51.7, "HSE06": -86.9}], "agreement": {"margin": 2.0, "all methods": {"on_each_member's_sign": {"agree": 4, "disagree": 0}, "on_each_pair's_order": {"agree": 2, "disagree": 3, "too_close_to_tell": 1}}, "r²SCAN against r²SCAN+rVV10": {"on_each_member's_sign": {"agree": 4, "disagree": 0}, "on_each_pair's_order": {"agree": 4, "disagree": 0, "too_close_to_tell": 2}, "mean_difference": -17.8, "mean_absolute_difference_as_percent_of_the_mean_size": 33.0, "mean_absolute_difference_in_changes_between_members_as_percent_of_their_mean_size": 76.2}, "PBEsol against r²SCAN+rVV10": {"on_each_member's_sign": {"agree": 4, "disagree": 0}, "on_each_pair's_order": {"agree": 5, "disagree": 0, "too_close_to_tell": 1}, "mean_difference": -16.0, "mean_absolute_difference_as_percent_of_the_mean_size": 29.8, "mean_absolute_difference_in_changes_between_members_as_percent_of_their_mean_size": 41.1}, "LDA against r²SCAN+rVV10": {"on_each_member's_sign": {"agree": 4, "disagree": 0}, "on_each_pair's_order": {"agree": 5, "disagree": 0, "too_close_to_tell": 1}, "mean_difference": -4.93, "mean_absolute_difference_as_percent_of_the_mean_size": 9.2, "mean_absolute_difference_in_changes_between_members_as_percent_of_their_mean_size": 20.7}, "HSE06 against r²SCAN+rVV10": {"on_each_member's_sign": {"agree": 4, "disagree": 0}, "on_each_pair's_order": {"agree": 2, "disagree": 3, "too_close_to_tell": 1}, "mean_difference": -28.0, "mean_absolute_difference_as_percent_of_the_mean_size": 52.1, "mean_absolute_difference_in_changes_between_members_as_percent_of_their_mean_size": 143.3}}}, {"quantity": "the tetragonal (P4₂/nmc) phase's energy over the polar phase's, in meV per formula unit", "methods_and_checks": ["DFT, from structures that the learned potential PET-MAD proposed. Each semilocal functional has its own relaxations, and any other method is a single point on those of r²SCAN+rVV10. The nearest checks against measurements follow, for r²SCAN+rVV10. The tetragonal phase's energy over the monoclinic's at 0 K, against the heats of that change in hot HfO2 and ZrO2: 28% too high on 2 values (mark 30%); the change is 98% off. This missed our marks. Whether the dopants with which one lab found a high remanent polarisation (Y, La, Sr, Ba, Nd, Sm and Er) favour polar over monoclinic HfO2, at 6.25%, more than those with a low one (Al, Ga, In, Mg, Co and Ni): 42 of 42 pairs go the right way. This met our marks. The order within either group wasn't tested. Which way HfO2's phases move with more Y, Sr, Ba, Mg or Ce, against experiment: 5 of 6 go the right way. This met our marks. The wrong one is Mg's."], "members": [{"member": "Mg", "note": "Its own record lists a doubt. The cell that is listed as tetragonal is so only on average. It has distorted with the cell's own period, and only 58% of the Hf and Zr that could have eight bonds keep them. An undistorted tetragonal phase would lie higher.", "r²SCAN+rVV10": 57.2, "r²SCAN": 55.7, "PBEsol": 52.3, "LDA": 48.5, "HSE06": 51.6}, {"member": "Ca", "note": "Its own record lists a doubt. The cell that is listed as tetragonal is so only on average. It has distorted with the cell's own period, and only 31% of the Hf and Zr that could have eight bonds keep them. An undistorted tetragonal phase would lie higher.", "r²SCAN+rVV10": 48.3, "r²SCAN": 39.0, "PBEsol": 44.3, "LDA": 40.6, "HSE06": 33.6}, {"member": "Sr", "note": "Its own record lists a doubt. The cell that is listed as tetragonal is so only on average. It has distorted with the cell's own period, and only 38% of the Hf and Zr that could have eight bonds keep them. An undistorted tetragonal phase would lie higher. In LDA, the tetragonal phase distorted past our own limits for counting it as that phase.", "r²SCAN+rVV10": 13.6, "r²SCAN": 16.9, "PBEsol": 12.4, "HSE06": 15.9}, {"member": "Ba", "note": "Its own record lists a doubt. The cell that is listed as tetragonal is so only on average. It has distorted with the cell's own period, and only 27% of the Hf and Zr that could have eight bonds keep them. An undistorted tetragonal phase would lie higher.", "r²SCAN+rVV10": 21.0, "r²SCAN": 15.9, "PBEsol": 18.0, "LDA": 20.7, "HSE06": 11.3}], "agreement": {"margin": 2.0, "all methods": {"on_each_member's_sign": {"agree": 4, "disagree": 0}, "on_each_pair's_order": {"agree": 5, "disagree": 1}}, "r²SCAN against r²SCAN+rVV10": {"on_each_member's_sign": {"agree": 4, "disagree": 0}, "on_each_pair's_order": {"agree": 5, "disagree": 0, "too_close_to_tell": 1}, "mean_difference": -3.15, "mean_absolute_difference_as_percent_of_the_mean_size": 13.7, "mean_absolute_difference_in_changes_between_members_as_percent_of_their_mean_size": 26.2}, "PBEsol against r²SCAN+rVV10": {"on_each_member's_sign": {"agree": 4, "disagree": 0}, "on_each_pair's_order": {"agree": 6, "disagree": 0}, "mean_difference": -3.28, "mean_absolute_difference_as_percent_of_the_mean_size": 9.4, "mean_absolute_difference_in_changes_between_members_as_percent_of_their_mean_size": 7.7}, "HSE06 against r²SCAN+rVV10": {"on_each_member's_sign": {"agree": 4, "disagree": 0}, "on_each_pair's_order": {"agree": 5, "disagree": 1}, "mean_difference": -6.92, "mean_absolute_difference_as_percent_of_the_mean_size": 23.1, "mean_absolute_difference_in_changes_between_members_as_percent_of_their_mean_size": 34.9}, "LDA against r²SCAN+rVV10": {"on_each_member's_sign": {"agree": 3, "disagree": 0}, "on_each_pair's_order": {"agree": 3, "disagree": 0}, "mean_difference": -5.57, "mean_absolute_difference_as_percent_of_the_mean_size": 13.2, "mean_absolute_difference_in_changes_between_members_as_percent_of_their_mean_size": 23.2}}}, {"quantity": "the polar phase's gap, in eV", "methods_and_checks": ["DFT, from structures that the learned potential PET-MAD proposed. Each semilocal functional has its own relaxations, and any other method is a single point on those of r²SCAN+rVV10. The gap counts a defect's level. The nearest checks against measurements follow. The HSE06 gap, against a film of Hf0.5Zr0.5O2: 6% too high on 1 value (mark 10%). This met our marks."], "members": [{"member": "Mg", "r²SCAN+rVV10": 3.93, "r²SCAN": 3.97, "PBEsol": 3.48, "LDA": 3.42, "HSE06": 5.03}, {"member": "Ca", "r²SCAN+rVV10": 3.92, "r²SCAN": 3.97, "PBEsol": 3.46, "LDA": 3.41, "HSE06": 5.02}, {"member": "Sr", "r²SCAN+rVV10": 4.07, "r²SCAN": 4.11, "PBEsol": 3.6, "LDA": 3.56, "HSE06": 5.2}, {"member": "Ba", "r²SCAN+rVV10": 3.42, "r²SCAN": 3.49, "PBEsol": 3.0, "LDA": 2.91, "HSE06": 4.51}], "agreement": {"margin": 0.03, "all methods": {"on_each_member's_sign": {"agree": 4, "disagree": 0}, "on_each_pair's_order": {"agree": 5, "disagree": 0, "too_close_to_tell": 1}}, "r²SCAN against r²SCAN+rVV10": {"on_each_member's_sign": {"agree": 4, "disagree": 0}, "on_each_pair's_order": {"agree": 5, "disagree": 0, "too_close_to_tell": 1}, "mean_difference": 0.05, "mean_absolute_difference_as_percent_of_the_mean_size": 1.3, "mean_absolute_difference_in_changes_between_members_as_percent_of_their_mean_size": 5.1}, "PBEsol against r²SCAN+rVV10": {"on_each_member's_sign": {"agree": 4, "disagree": 0}, "on_each_pair's_order": {"agree": 5, "disagree": 0, "too_close_to_tell": 1}, "mean_difference": -0.45, "mean_absolute_difference_as_percent_of_the_mean_size": 11.7, "mean_absolute_difference_in_changes_between_members_as_percent_of_their_mean_size": 8.2}, "LDA against r²SCAN+rVV10": {"on_each_member's_sign": {"agree": 4, "disagree": 0}, "on_each_pair's_order": {"agree": 5, "disagree": 0, "too_close_to_tell": 1}, "mean_difference": -0.51, "mean_absolute_difference_as_percent_of_the_mean_size": 13.3, "mean_absolute_difference_in_changes_between_members_as_percent_of_their_mean_size": 0.0}, "HSE06 against r²SCAN+rVV10": {"on_each_member's_sign": {"agree": 4, "disagree": 0}, "on_each_pair's_order": {"agree": 5, "disagree": 0, "too_close_to_tell": 1}, "mean_difference": 1.1, "mean_absolute_difference_as_percent_of_the_mean_size": 28.8, "mean_absolute_difference_in_changes_between_members_as_percent_of_their_mean_size": 6.1}}}, {"quantity": "the barrier to uniform reversal by the tetragonal structure, in meV per formula unit", "methods_and_checks": ["DFT, from structures that the learned potential PET-MAD proposed. Each semilocal functional has its own relaxations, and any other method is a single point on those of r²SCAN+rVV10. A barrier is its top over the starting state, so it leaves out the larger climb from any lower structure on the way. Barriers have no measured values. The nearest checks against measurements follow, for r²SCAN+rVV10. The steepest slope of a uniform reversal's energy against its polarisation, on the route where it's least, against the coercive fields along c of (111) HfO2 films with Ce, Y or Zr: 7.7 times as large on 5 values (mark 50%). This missed our marks. Films switch by nuclei and moving walls."], "members": [{"member": "Mg", "r²SCAN+rVV10": 72.1, "r²SCAN": 70.3, "PBEsol": 68.0, "LDA": 70.9, "HSE06": 62.6}, {"member": "Ca", "r²SCAN+rVV10": 68.9, "r²SCAN": 66.7, "PBEsol": 64.3, "LDA": 62.8, "HSE06": 64.0}, {"member": "Sr", "r²SCAN+rVV10": 60.6, "r²SCAN": 57.7, "PBEsol": 56.6, "LDA": 55.9, "HSE06": 58.2}, {"member": "Ba", "note": "Its own record lists a doubt. In r²SCAN the band by the tetragonal structure settled on another way than in r²SCAN+rVV10, so its top (45.1 meV per formula unit) isn't counted as this route's barrier.", "r²SCAN+rVV10": 55.1, "PBEsol": 48.4, "LDA": 51.0, "HSE06": 44.3}], "agreement": {"margin": 2.0, "all methods": {"on_each_member's_sign": {"agree": 4, "disagree": 0}, "on_each_pair's_order": {"agree": 5, "disagree": 0, "too_close_to_tell": 1}}, "PBEsol against r²SCAN+rVV10": {"on_each_member's_sign": {"agree": 4, "disagree": 0}, "on_each_pair's_order": {"agree": 6, "disagree": 0}, "mean_difference": -4.85, "mean_absolute_difference_as_percent_of_the_mean_size": 7.6, "mean_absolute_difference_in_changes_between_members_as_percent_of_their_mean_size": 14.5}, "LDA against r²SCAN+rVV10": {"on_each_member's_sign": {"agree": 4, "disagree": 0}, "on_each_pair's_order": {"agree": 6, "disagree": 0}, "mean_difference": -4.03, "mean_absolute_difference_as_percent_of_the_mean_size": 6.3, "mean_absolute_difference_in_changes_between_members_as_percent_of_their_mean_size": 25.8}, "HSE06 against r²SCAN+rVV10": {"on_each_member's_sign": {"agree": 4, "disagree": 0}, "on_each_pair's_order": {"agree": 5, "disagree": 0, "too_close_to_tell": 1}, "mean_difference": -6.9, "mean_absolute_difference_as_percent_of_the_mean_size": 10.8, "mean_absolute_difference_in_changes_between_members_as_percent_of_their_mean_size": 50.3}, "r²SCAN against r²SCAN+rVV10": {"on_each_member's_sign": {"agree": 3, "disagree": 0}, "on_each_pair's_order": {"agree": 3, "disagree": 0}, "mean_difference": -2.3, "mean_absolute_difference_as_percent_of_the_mean_size": 3.4, "mean_absolute_difference_in_changes_between_members_as_percent_of_their_mean_size": 9.6}}}, {"quantity": "the barrier to uniform reversal across the cation planes, in meV per formula unit", "methods_and_checks": ["DFT, from structures that the learned potential PET-MAD proposed. Each semilocal functional has its own relaxations, and any other method is a single point on those of r²SCAN+rVV10. A barrier is its top over the starting state, so it leaves out the larger climb from any lower structure on the way. Barriers have no measured values. The nearest checks against measurements follow, for r²SCAN+rVV10. The steepest slope of a uniform reversal's energy against its polarisation, on the route where it's least, against the coercive fields along c of (111) HfO2 films with Ce, Y or Zr: 7.7 times as large on 5 values (mark 50%). This missed our marks. Films switch by nuclei and moving walls."], "members": [{"member": "Mg", "r²SCAN+rVV10": 168.1, "r²SCAN": 180.8, "PBEsol": 168.4, "LDA": 165.2, "HSE06": 196.8}, {"member": "Ca", "r²SCAN+rVV10": 158.6, "r²SCAN": 169.7, "PBEsol": 155.4, "LDA": 152.8, "HSE06": 184.9}, {"member": "Sr", "r²SCAN+rVV10": 149.8, "r²SCAN": 161.0, "PBEsol": 148.2, "LDA": 146.3, "HSE06": 176.7}, {"member": "Ba", "r²SCAN+rVV10": 101.7, "r²SCAN": 110.2, "PBEsol": 100.9, "LDA": 99.3, "HSE06": 120.4}], "agreement": {"margin": 2.0, "all methods": {"on_each_member's_sign": {"agree": 4, "disagree": 0}, "on_each_pair's_order": {"agree": 6, "disagree": 0}}, "r²SCAN against r²SCAN+rVV10": {"on_each_member's_sign": {"agree": 4, "disagree": 0}, "on_each_pair's_order": {"agree": 6, "disagree": 0}, "mean_difference": 10.9, "mean_absolute_difference_as_percent_of_the_mean_size": 7.5, "mean_absolute_difference_in_changes_between_members_as_percent_of_their_mean_size": 6.1}, "PBEsol against r²SCAN+rVV10": {"on_each_member's_sign": {"agree": 4, "disagree": 0}, "on_each_pair's_order": {"agree": 6, "disagree": 0}, "mean_difference": -1.32, "mean_absolute_difference_as_percent_of_the_mean_size": 1.0, "mean_absolute_difference_in_changes_between_members_as_percent_of_their_mean_size": 5.4}, "LDA against r²SCAN+rVV10": {"on_each_member's_sign": {"agree": 4, "disagree": 0}, "on_each_pair's_order": {"agree": 6, "disagree": 0}, "mean_difference": -3.65, "mean_absolute_difference_as_percent_of_the_mean_size": 2.5, "mean_absolute_difference_in_changes_between_members_as_percent_of_their_mean_size": 5.2}, "HSE06 against r²SCAN+rVV10": {"on_each_member's_sign": {"agree": 4, "disagree": 0}, "on_each_pair's_order": {"agree": 6, "disagree": 0}, "mean_difference": 25.2, "mean_absolute_difference_as_percent_of_the_mean_size": 17.4, "mean_absolute_difference_in_changes_between_members_as_percent_of_their_mean_size": 14.7}}}, {"quantity": "the barrier on the lowest free path found, in meV per formula unit", "methods_and_checks": ["DFT, from structures that the learned potential PET-MAD proposed. Each semilocal functional has its own relaxations, and any other method is a single point on those of r²SCAN+rVV10. A barrier is its top over the starting state, so it leaves out the larger climb from any lower structure on the way. On a free path the rows of atoms needn't reverse in step, so its barrier depends on the cell's size. The main method is r²SCAN+rVV10. The other methods have only the saddle that is highest in the main one. Barriers have no measured values. The nearest checks against measurements follow, for r²SCAN+rVV10. The steepest slope of a uniform reversal's energy against its polarisation, on the route where it's least, against the coercive fields along c of (111) HfO2 films with Ce, Y or Zr: 7.7 times as large on 5 values (mark 50%). This missed our marks. Films switch by nuclei and moving walls."], "members": [{"member": "Mg", "note": "Its own record lists a doubt. On the free path HSE06 has only a point at the r²SCAN+rVV10 top, and is much lower there. Its own top may lie elsewhere on that path and be higher. The free path's top lies at 0.86 eV a cell in PET-MAD and 1.72 in r²SCAN+rVV10, where an atom has moved 0.23 Å from the path. So the search is a poor guide here, and it wasn't tested that this saddle still joins the two states.", "r²SCAN+rVV10": 53.8, "r²SCAN": 29.9, "PBEsol": 53.6, "LDA": 54.7, "HSE06": 12.3}, {"member": "Ca", "note": "Its own record lists a doubt. In r²SCAN no saddle was found near the free path's top, so it has no value there.", "r²SCAN+rVV10": 48.2, "PBEsol": 45.2, "LDA": 45.9}, {"member": "Sr", "note": "Its own record lists a doubt. In LDA no saddle was found near the free path's top, so it has no value there. The structure found as the free path's top lies no higher than an end of its path in HSE06 (3.4 meV per formula unit), so it's no top there, and isn't given as a barrier. The free path's top lies at 0.50 eV a cell in PET-MAD and 1.13 in r²SCAN+rVV10, where an atom has moved 0.19 Å from the path. So the search is a poor guide here, and it wasn't tested that this saddle still joins the two states.", "r²SCAN+rVV10": 35.1, "r²SCAN": 16.8, "PBEsol": 35.0}, {"member": "Ba", "note": "Its own record lists a doubt. In r²SCAN no saddle was found near the free path's top, so it has no value there. On the free path HSE06 has only a point at the r²SCAN+rVV10 top, and is much lower there. Its own top may lie elsewhere on that path and be higher.", "r²SCAN+rVV10": 24.5, "PBEsol": 20.9, "LDA": 24.0, "HSE06": 15.6}]}, {"quantity": "the polarisation that reverses by the tetragonal structure, in μC/cm²", "methods_and_checks": ["DFT, from structures that the learned potential PET-MAD proposed. Each semilocal functional has its own relaxations, and any other method is a single point on those of r²SCAN+rVV10. The nearest checks against measurements follow, for r²SCAN+rVV10. The polarisation by the tetragonal route, against spontaneous ones inferred from Y-doped HfO2 films: 12% off on 3 values (mark 20%). This met our marks. That polarisation, against √3 times the remanent one of (111) HfO2 films with Ce, Y or Zr: 2.1 times as large on 5 values (mark 20%); the changes are 46% off; 2 of 2 go the right way. This missed our marks. A remanent value counts only the part of a film that is polar and switches."], "members": [{"member": "Mg", "r²SCAN+rVV10": 52.8, "r²SCAN": 50.1, "PBEsol": 53.1, "LDA": 56.0}, {"member": "Ca", "r²SCAN+rVV10": 53.3, "r²SCAN": 50.8, "PBEsol": 53.5, "LDA": 56.3}, {"member": "Sr", "r²SCAN+rVV10": 50.9, "r²SCAN": 48.2, "PBEsol": 51.2, "LDA": 54.0}, {"member": "Ba", "r²SCAN+rVV10": 53.5, "r²SCAN": 49.9, "PBEsol": 53.4, "LDA": 56.7}], "agreement": {"margin": 0.3, "all methods": {"on_each_member's_sign": {"agree": 4, "disagree": 0}, "on_each_pair's_order": {"agree": 3, "disagree": 1, "too_close_to_tell": 2}}, "r²SCAN against r²SCAN+rVV10": {"on_each_member's_sign": {"agree": 4, "disagree": 0}, "on_each_pair's_order": {"agree": 4, "disagree": 0, "too_close_to_tell": 2}, "mean_difference": -2.87, "mean_absolute_difference_as_percent_of_the_mean_size": 5.5, "mean_absolute_difference_in_changes_between_members_as_percent_of_their_mean_size": 39.8}, "PBEsol against r²SCAN+rVV10": {"on_each_member's_sign": {"agree": 4, "disagree": 0}, "on_each_pair's_order": {"agree": 4, "disagree": 0, "too_close_to_tell": 2}, "mean_difference": 0.175, "mean_absolute_difference_as_percent_of_the_mean_size": 0.4, "mean_absolute_difference_in_changes_between_members_as_percent_of_their_mean_size": 15.7}, "LDA against r²SCAN+rVV10": {"on_each_member's_sign": {"agree": 4, "disagree": 0}, "on_each_pair's_order": {"agree": 4, "disagree": 0, "too_close_to_tell": 2}, "mean_difference": 3.13, "mean_absolute_difference_as_percent_of_the_mean_size": 5.9, "mean_absolute_difference_in_changes_between_members_as_percent_of_their_mean_size": 8.4}}}, {"quantity": "the polarisation that reverses across the cation planes, in μC/cm²", "methods_and_checks": ["DFT, from structures that the learned potential PET-MAD proposed. Each semilocal functional has its own relaxations, and any other method is a single point on those of r²SCAN+rVV10. The nearest checks against measurements follow, for r²SCAN+rVV10. The polarisation by the tetragonal route, against spontaneous ones inferred from Y-doped HfO2 films: 12% off on 3 values (mark 20%). This met our marks. That polarisation, against √3 times the remanent one of (111) HfO2 films with Ce, Y or Zr: 2.1 times as large on 5 values (mark 20%); the changes are 46% off; 2 of 2 go the right way. This missed our marks. A remanent value counts only the part of a film that is polar and switches."], "members": [{"member": "Mg", "r²SCAN+rVV10": 70.0, "r²SCAN": 71.9, "PBEsol": 69.8, "LDA": 69.3}, {"member": "Ca", "r²SCAN+rVV10": 68.6, "r²SCAN": 70.4, "PBEsol": 68.6, "LDA": 68.0}, {"member": "Sr", "r²SCAN+rVV10": 72.7, "r²SCAN": 74.2, "PBEsol": 72.3, "LDA": 71.9}, {"member": "Ba", "r²SCAN+rVV10": 64.6, "r²SCAN": 67.2, "PBEsol": 65.1, "LDA": 63.8}], "agreement": {"margin": 0.3, "all methods": {"on_each_member's_sign": {"agree": 4, "disagree": 0}, "on_each_pair's_order": {"agree": 6, "disagree": 0}}, "r²SCAN against r²SCAN+rVV10": {"on_each_member's_sign": {"agree": 4, "disagree": 0}, "on_each_pair's_order": {"agree": 6, "disagree": 0}, "mean_difference": 1.95, "mean_absolute_difference_as_percent_of_the_mean_size": 2.8, "mean_absolute_difference_in_changes_between_members_as_percent_of_their_mean_size": 13.2}, "PBEsol against r²SCAN+rVV10": {"on_each_member's_sign": {"agree": 4, "disagree": 0}, "on_each_pair's_order": {"agree": 6, "disagree": 0}, "mean_difference": -0.025, "mean_absolute_difference_as_percent_of_the_mean_size": 0.4, "mean_absolute_difference_in_changes_between_members_as_percent_of_their_mean_size": 11.3}, "LDA against r²SCAN+rVV10": {"on_each_member's_sign": {"agree": 4, "disagree": 0}, "on_each_pair's_order": {"agree": 6, "disagree": 0}, "mean_difference": -0.725, "mean_absolute_difference_as_percent_of_the_mean_size": 1.1, "mean_absolute_difference_in_changes_between_members_as_percent_of_their_mean_size": 2.7}}}]}